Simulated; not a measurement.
{"formula": "Mg2ZnSn", "space_group": "P4/mmm", "property": "Bader charges", "method": {"name": "r²SCAN, with Bader's analysis of the density", "program": "our DFT code", "known_error": "In our tests on over 100 crystals, our DFT code's and VASP's mean charges of an element differed by 0.01 e in the median, and by about 0.3 e at most, in perchlorates, where our DFT code's match a calculation with all the electrons."}, "notes": ["A Bader charge is not an oxidation state: in a salt it's usually smaller, and in an alloy it also counts how the atoms share the space.", "Our own script averages the atoms' charges, and gives any maximum of the density on a bond between two like atoms of a non-metal or metalloid to those atoms.", "Electrons between the atoms, as in an electride, count as an atom's unless the density has a maximum there.", "The values leave out spin–orbit coupling.", "The remaining notes are on the crystal's structure and ground state.", "r²SCAN puts grey tin, the reference for Sn, about 0.1 eV per atom too far below white tin, the metal (against the real difference in Mehl et al., arXiv:2010.07168). So a metal's formation energy can be about 0.1 eV too high for each Sn atom, as our fit to measured intermetallics also finds, with a wide scatter. That changes its energy above the hull only where elemental Sn is a competing phase."], "values": {"mean_charges_e": {"Mg": 1.49, "Zn": -1.05, "Sn": -1.94}, "mean_basin_volumes_Å3": {"Mg": 7.2, "Zn": 27.0, "Sn": 39.4}}, "structure": {"cell": {"a": 4.367, "c": 4.239}, "sites": [["Mg", "2e", 0, 0.5, 0.5], ["Zn", "1a", 0, 0, 0], ["Sn", "1c", 0.5, 0.5, 0]], "relaxed_in": "r²SCAN", "starting_structure": "a calculated one from the Alexandria database"}, "ground_state": {"method": "r²SCAN", "program": "our DFT code", "energy_above_hull_meV_per_atom": 132, "magnetic_order": "none"}, "run_times": {"this_property": ["Our DFT code, r²SCAN single point with Bader charges (4 atoms, 2,592 k-points): 16 s on 4 vCPUs (Intel Xeon)."]}}